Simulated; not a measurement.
{"formula": "BaAuSF", "space_group": "Cmme", "property": "point defect", "of": {"defect": "Au vacancy"}, "method": {"name": "HSE06 supercell at one k-point, with the atoms held where r²SCAN left them after a search in PBEsol, and corrected for its size", "program": "VASP 6.6.1, with our DFT code for the band gap and the permittivities, and pydefect 0.10.1 for the correction"}, "notes": ["Charges from +3 to −1 were calculated, in a supercell of 48 atoms whose images lie 9.9 Å apart. There, at one mean-value k-point, away from Γ, VASP relaxed 14 defect structures with PBEsol, and then, with r²SCAN, the best at each charge that the defect held. A relaxation stops, often at its first step in the second functional, once it is predicted to gain under 4 meV more in the first or 8 meV in the second, and that gain is counted. One that runs out of steps may have up to 50 meV left. The size correction (after Kumagai and Oba) uses a static permittivity of 10.0 to 11.9 by axis.", "A shallow level's depth isn't the hybrid's own, since the model takes its mass and permittivity from the study in r²SCAN.", "The remaining notes are on the crystal's structure and ground state.", "In our tests on compounds of Rh, Ir, Pd, Pt or Au with oxygen or a halogen, the gap in r²SCAN was typically 30 to 50% narrower than HSE06's, which may itself be too wide.", "With spin–orbit coupling a gap in r²SCAN is usually too narrow, so it needn't be nearer the real one than the gap without."], "structure": {"cell": {"a": 6.247, "b": 6.217, "c": 9.185}, "sites": [["Ba", "4g", 0, 0.25, 0.3389], ["Au", "4e", 0.25, 0.25, 0], ["S", "4g", 0, 0.25, 0.8078], ["F", "4b", 0.25, 0, 0.5]], "relaxed_in": "r²SCAN", "starting_structure": "a guess, made by putting other elements into another crystal's structure, and relaxing or resizing it with learned potentials"}, "values": {"host_band_gap_eV": 2.36, "stable_charges": [0, -1], "transition_levels": [{"charges": "0/-1", "above_valence_band_eV": 0.05, "below_conduction_band_eV": 2.31, "kind": "shallow acceptor"}]}, "ground_state": {"method": "r²SCAN", "program": "our DFT code", "energy_above_hull_meV_per_atom": 0, "magnetic_order": "none"}, "notes_on_the_results": {"notes": ["VASP then ran HSE06 on two of the defect's structures and on the perfect cell, with the atoms held. Those are the states that were stable in r²SCAN or might become so, and the hybrid hasn't tested any other charge. The valence-band top is the perfect cell's highest level, moved by r²SCAN's step from its k-point to the true top, and the gap of 2.4 eV is HSE06's by our DFT code. These values leave out spin–orbit coupling, which narrows the ground state's gap by 0.19 eV.", "As the Fermi level rises through the gap, the defect's charge goes from 0 to −1. (0/−1) is shallow: no deeper state of its hole was found, and a hydrogen-like model with a calculated band mass of 0.43 free-electron masses binds it by roughly 0.05 eV. No positive state was found to be stable in the gap.", "Counting from the valence-band top, the study from r²SCAN's energies, in the same gap, has (0/−1) shallow, about 0.05 eV from the valence-band top by a hydrogen-like model.", "At a charge of −1, its 2 nearest S (at first 2.36 Å away) move about 0.2 Å outwards."], "on_the_method": {"known_error": "This sort of defect wasn't checked systematically, but donors' levels deeper than 0.1 eV were 0.3 eV from measured ones on average, and anion vacancies' 0.5 eV."}}, "run_times": {"this_property": ["Our DFT code, HSE06 single point with band energies (8 atoms, 75 k-points, bands at 2 k-points): 29 s on 16 vCPUs (AMD EPYC).", "Our DFT code, r²SCAN single point with band energies (8 atoms, 128 k-points, bands at 4 k-points): 15 s on 4 vCPUs (Intel Xeon).", "Our DFT code, r²SCAN DFPT Γ-point phonons, permittivity and Born charges with their ground state (8 atoms, 72 k-points, further k-points of its own for the field's response): 55 s on 16 vCPUs (AMD EPYC).", "pydefect, finite-size charge corrections, 17 runs: 2 to 3 s each on 4 vCPUs, summing to 35 s.", "Its runs, timed or not, include those on the perfect crystal, and the semilocal search for the defect's structures."]}}